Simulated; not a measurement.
{"formula": "Sr2Ni3IrGe4", "space_group": "P-4m2", "property": "plasma frequency and Fermi velocity", "method": {"name": "r²SCAN", "program": "The DFT code and BoltzTraP2 26.3.1", "known_error": "In our tests on 28 metals, its plasma frequencies missed the measured ones by 13% in the median and were mostly too high, most of all in the magnets Fe and FeSn, at 1.7 and 2.6 times the measured."}, "notes": ["BoltzTraP2 interpolated the bands from 288 irreducible k-points. The sums over the Fermi surface are at 300 K, without spin–orbit coupling. The plasma frequency is Drude's, unscreened. All electrons are taken to have one mean free path λ, which isn't calculated. Correlations that make electrons heavier are left out.", "These are the figures of the magnetic order that is given, and can change much with that order."], "caution": "The crystal's structure or ground state is in some doubt; see the notes after the results.", "structure": {"cell": {"a": 4.146, "c": 10.193}, "sites": [["Sr", "2g", 0, 0.5, 0.2565], ["Ni", "1a", 0, 0, 0], ["Ni", "2g", 0, 0.5, 0.6217], ["Ir", "1b", 0.5, 0.5, 0], ["Ge", "1c", 0.5, 0.5, 0.5], ["Ge", "1d", 0, 0, 0.5], ["Ge", "2g", 0, 0.5, 0.8691]], "relaxed_in": "r²SCAN", "starting_structure": "a calculated one from the Alexandria database"}, "values": {"plasma_frequency_eV": 4.27, "rms_fermi_velocity_1e5_m_per_s": 5.08, "resistivity_times_mean_free_path_1e-16_ohm_m2": 14.4, "lowest_plasma_frequency_eV": 2.79, "highest_plasma_frequency_eV": 4.84, "resistivity_times_mean_free_path_along_best_axis_1e-16_ohm_m2": 10.9, "resistivity_times_mean_free_path_along_worst_axis_1e-16_ohm_m2": 41.1, "spin_polarisation_of_current_percent": 2}, "ground_state": {"method": "r²SCAN", "program": "dft", "energy_above_hull_meV_per_atom": 38, "magnetic_order": "ferromagnetic", "kind_of_order_is_decided_in_this_method": false}, "notes_on_the_results": {"notes": ["The plasma frequency is 4.84 eV in the ab plane and 2.79 along c, with a root mean square of 4.27.", "The resistivity times λ is 10.9 × 10⁻¹⁶ Ω m² in the ab plane and 41.1 along c, with a harmonic mean of 14.4.", "The mean plasma frequency is 3.05 eV for the majority spin and 2.99 eV for the minority spin, which add in squares. In these sums the two spins have 0.28 and 0.20 states per eV and atom, with root-mean-square velocities of 4.76 and 5.50 × 10⁵ m/s. With one relaxation time, the current's spin polarisation is 2%, in favour of the majority spin.", "The remaining notes are on the crystal's structure and ground state.", "The magnetic order is undecided, since the lowest states are too close to rank with confidence. DFT often gives a metal weak moments that the real one lacks, so this one's may not be real."]}, "run_times": {"this_property": ["r²SCAN single point with band energies, 5 runs (10 atoms, 576 k-points, spin-polarised): from 31 s (bands at 50 k-points) to 58 s (bands at 320 k-points) on 16 vCPUs (AMD EPYC), summing to 3.8 min.", "BoltzTraP2, band interpolation and Boltzmann transport, 3 runs (10 atoms, 15 bands): from 7 s (50 irreducible k-points) to 12 s (288 irreducible k-points) on 4 vCPUs (AMD EPYC), summing to 29 s.", "Together these used 62 vCPU-minutes."]}}